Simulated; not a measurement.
{"formula": "Ta2NiPd6", "space_group": "Fmmm", "property": "optical response and colour of a metal", "method": {"name": "r²SCAN", "program": "dft", "known_error": "In our tests on 21 metals, its reflectance near 633 nm missed the measured one by 4 percentage points in the median, but by 19 to 28 in copper, TiN and AuAl₂, and in an earlier test by 38 in VN."}, "notes": ["The spectrum is that of independent particles, without local fields or spin–orbit coupling. The free electrons' damping isn't calculated, but taken as 0.1 eV. The transitions between bands are smeared by 0.1 eV, and their lifetimes, which would smooth peaks and dips, are left out.", "A reflectance is a flat surface's at normal incidence, and the colour is that of its mirror reflection in daylight. They and ε are means over polarisations. The film is free-standing and has that mean ε, and the sunlight is AM1.5G. The sphere is far smaller than the wavelength, and a value for a range is a mean over photon energy.", "The lowest plasmon is taken as the first energy at which ε₁ rises through zero with an ε₂ under 2, or under 5 if that zero is sharp. The strongest peak of energy loss can lie far higher. Over 8 eV ε₁ often grazes zero, so the plasmon can be many eV wide, and another zero could have counted. Its energy hasn't been tested against measurement."], "values": {"unscreened_plasma_energy_of_free_electrons_eV": 3.13, "least_unscreened_plasma_energy_over_polarisations_eV": 2.67, "polarisation_of_plasmon_and_onset": "along a", "lowest_plasmon_eV": 9.97, "interband_onset_eV": null, "reflectance_percent": {"450 nm": 57, "550 nm": 57, "633 nm": 57, "650 nm": 57}, "permittivity_at_633_nm": {"ε1": 2.6, "ε2": 27}, "interband_ε2": {"0.5 eV": 71, "0.75 eV": 43, "1 eV": 40, "1.25 eV": 35, "1.5 eV": 34, "2 eV": 27, "3 eV": 19, "5 eV": 9.2}, "colour_CIELAB": {"L*": 80, "a*": 0, "b*": 1, "C*": 1}, "sunlight_absorbed_by_an_opaque_piece_percent": 40, "daylight_through_a_10_nm_film_percent": 17, "width_of_hyperbolic_range_eV": 0.0, "absorption_of_a_small_sphere_in_water_um2_per_um3": {"400 to 700 nm": 11, "700 to 1350 nm": 4.1}, "mean_interband_ε2_from_800_to_2500_nm": 42}, "structure": {"cell": {"a": 3.935, "b": 11.548, "c": 11.927}, "sites": [["Ta", "8i", 0, 0, 0.3514], ["Ni", "4a", 0, 0, 0], ["Pd", "8h", 0, 0.3347, 0], ["Pd", "16m", 0, 0.1551, 0.1684]], "relaxed_in": "r²SCAN", "starting_structure": "a calculated one from the Alexandria database"}, "ground_state": {"method": "r²SCAN", "program": "dft", "energy_above_hull_meV_per_atom": 98, "magnetic_order": "none"}, "notes_on_the_results": {"notes": ["The free electrons' plasma energy is 3.13 eV (3.6 along a, 3.1 along b and 2.7 along c). The plasmon is given for light polarised along a, where the crystal conducts best. That polarisation's ε₁ first rises through zero at 0.85 eV, but with an ε₂ of 42 that is too damped to count as a plasmon. The lowest zero that is sharp, or has little loss, is the plasmon at 9.97 eV.", "For light polarised along a, the ε₂ of the transitions between bands is already over 1 at 0.3 eV, the lowest energy that is looked at, so no onset is given. A clear window, in which it stays under 1 just above the plasmon, is looked for only where the plasmon lies under 5 eV.", "At 633 nm, by axis, ε is 6.5 + 29i along a, 9.1 + 21i along b and −8.0 + 30i along c. Depending on the polarisation, it reflects 56% along a, 50% along b and 65% along c, a contrast of 15 points.", "The absorption of a small sphere of it in water has no strong, clear peak between 0.5 and 5 eV, but rises to 56 μm² per μm³ by 5 eV. The sphere's plasmon needs ε₁ near −3.5 and a small ε₂.", "From 1.68 eV to 3.97 eV, ε₁ is negative for one polarisation and positive for another, and that is the widest of several such stretches. But to count as hyperbolic it has to be larger in size than ε₂ in both, and no such range is 0.05 eV wide. Within that stretch it comes nearest at 1.96 eV, where ε is 6.5 + 29i along a, 9.1 + 21i along b and −7.9 + 30i along c."]}, "run_times": {"this_property": ["r²SCAN single point with independent-particle optics (9 atoms, 648 k-points, 165 bands, k·p interpolation between the k-points): 10 min on 4 vCPUs (Intel Xeon)."]}}